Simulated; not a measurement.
{"formula": "Zn2GeO4", "space_group": "R-3", "property": "relaxed structure and ground state", "method": {"name": "r²SCANh", "program": "dft", "in_general": "The crystal is relaxed with density functional theory in a plane-wave PAW code, using r²SCANh, a hybrid of r²SCAN with a tenth of exact exchange, with spin. DFT starts from a learned potential's guess (PET-MAD or PET-OMat) where that lies near the starting structure, and from the starting structure too where the guess goes far. A few collinear magnetic orders are tried wherever a moment survives, and the relaxation keeps the starting symmetry unless such an order lowers it. All this is at 0 K, for perfectly ordered crystals, without zero-point energy, spin–orbit coupling, a Hubbard U or long-range dispersion forces. Here r²SCAN relaxes each crystal first and searches its magnetic orders. r²SCANh then relaxes it again on a coarser k-mesh, and its energy is corrected to the usual mesh by the change that r²SCAN shows between the two. That leaves an error of about 2 meV per atom in an insulator, and up to 20 in a metal. Where both functionals give a crystal no moments and a gap of over 0.15 eV, and r²SCAN shows that the coarser mesh displaces its structure, that is corrected in the same way."}, "structure": {"cell": {"a": 14.218, "c": 9.497}, "sites": [["Zn", "18f", 0.0214, 0.2116, 0.0843], ["Zn", "18f", 0.0241, 0.2152, 0.4171], ["Ge", "18f", 0.0196, 0.2142, 0.7499], ["O", "18f", 0.0028, 0.3277, 0.7488], ["O", "18f", 0.084, 0.2087, 0.9034], ["O", "18f", 0.0875, 0.2106, 0.5979], ["O", "18f", 0.1016, 0.214, 0.2502]], "relaxed_in": "r²SCANh", "starting_structure": "a measured one from the Crystallography Open Database", "before_relaxation": {"space_group": "R-3", "cell": {"a": 14.27, "c": 9.581}, "sites": [["Zn", "18f", 0.021, 0.215, 0.083], ["Zn", "18f", 0.021, 0.215, 0.417], ["Ge", "18f", 0.021, 0.215, 0.75], ["O", "18f", 0.001, 0.329, 0.75], ["O", "18f", 0.091, 0.221, 0.904], ["O", "18f", 0.091, 0.222, 0.597], ["O", "18f", 0.109, 0.223, 0.25]]}}, "values": {"volume_Å3_per_atom": 13.19, "density_g_per_cm3": 4.81, "formation_energy_eV_per_atom": -1.775, "band_gap_eV": 3.73, "least_direct_gap_eV": 3.73, "magnetic_order": "none"}, "measured": ["Measured at an unlisted temperature: a = 14.270 Å and c = 9.581 Å (Soviet Physics Crystallography 15, 387, 1970; COD 9014631). The relaxed volume is 1.6% smaller. In the measured cell, the relaxed fractional coordinates put every atom within 0.16 Å of its measured place."], "notes_on_the_results": {"notes": ["Relaxed Zn₂GeO₄: space group R-3, 42 atoms in the primitive cell, 13.19 Å³ per atom, 4.81 g/cm³", "Neighbours: Zn1 and Zn2 have 4 O at 1.93 to 1.97 Å [ZnO₄ tetrahedron, angles 102 to 117°]. Ge has 4 O (3 at 1.75 and 1 at 1.76 Å) [GeO₄ tetrahedron, angles 105 to 112°]. O1, O2, O3 and O4 have 1 Ge at 1.75 to 1.76 Å and 2 Zn at 1.93 to 1.97 Å. The shortest Zn–Ge distance is 3.16 Å and Zn–Zn 3.16 Å.", "DFT ends in this structure both from the starting structure and from a learned potential's guess. Those two relaxations were in r²SCAN, from whose result r²SCANh went on.", "Formation energy: −1.775 eV per atom, from hcp Zn (space group P6_3/mmc), Ge (space group Fd-3m) and O₂ molecules.", "Magnetism: no moments.", "r²SCAN had relaxed the crystal to 13.28 Å³ per atom.", "Band gap (r²SCANh): 3.73 eV, direct, at Γ. On this structure r²SCAN's gap is 2.78 eV, and direct."]}, "run_times": {"this_calculation": ["The learned potential PET-MAD, first guess at the structure, which DFT may not use (42 atoms): 16 s on 4 vCPUs (AMD EPYC).", "r²SCAN single point, 4 runs (42 atoms): from 11 s (3×3×3 k-mesh, spin-polarised) to 28 s (80 k-points) on 16 vCPUs, summing to 65 s.", "r²SCAN single point (42 atoms, 3×3×3 k-mesh): 12 s on 4 vCPUs (AMD EPYC).", "r²SCAN relaxation, 2 runs (42 atoms, 3×3×3 k-mesh): 10 s (5 steps) and 12 s (4 steps) on 16 vCPUs (AMD EPYC).", "r²SCANh relaxation (42 atoms, 3×3×3 k-mesh, 4 steps): 3.0 min on 32 vCPUs (Intel Xeon).", "r²SCAN single point with band energies, 2 runs (42 atoms, 3×3×3 k-mesh): 8 s (bands at 3 k-points) and 15 s (bands at 47 k-points) on 16 vCPUs (AMD EPYC).", "r²SCANh single point (42 atoms, 3×3×3 k-mesh): 36 s on 16 vCPUs (AMD EPYC).", "Together these used 2.3 vCPU-hours."]}}